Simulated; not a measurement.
{"material": "amorphous SiO₂/largely crystalline HfO₂ with an oxide layer of 50% Ac and 50% Ge", "family": "dipole layers between amorphous silica and largely crystalline hafnia", "design": {"dopant": "Ge", "codopant": "Ac", "share": 50}, "added_cations_1e14_per_cm2": {"Ac": 3.63, "Ge": 3.63}, "method": "Learned potentials made this structure. NEP89 quenched the two films, and PET-MAD relaxed them, and then, with every mass set to 25 u, melted the middle of the stack at 5000 K, held it at 3200 K for 4.5 ps, cooled it to 1400 K in 9 ps and then to 100 K, and relaxed it. r²SCAN at 500 eV (PAW, Γ point, dipole correction) then relaxed it for up to 12 steps, towards 0.12 eV/Å. Atoms tagged 0 stayed where the potentials put them, and those tagged 2 moved as one body. The undoped stacks' and crystalline oxides' values were calculated beforehand in the DFT code, with the same PAW files. A threshold shift is the vacuum step of a blank, which is the same stack with a layer of HfO₂, less this stack's.", "check_against_measurements": "This method missed its check: for six elements, differences between mean shifts were 0.32 V off, where 0.25 was allowed and predicting no change gives 0.44. That supports a large change's direction, and not its size. The other quantities are unchecked. No measured shift was compared for Ac. No measured shift was compared for Ge.", "limits": "There is no silicon channel, gate metal or fixed charge, and the layer was put at the interface by hand. The potentials have no explicit long-range electrostatics. PET-MAD's energies favour large dipoles more than r²SCAN's do, so it probably exaggerates differences between layers. The slab's free faces can set its gap. The melt's height is fixed by an assumed volume for each oxide, which the added thickness mostly repeats.", "note": "This is one small glass. Its step scatters from glass to glass by 0.6 to 1.2 V, depending on the layer, so only the mean of many is a prediction. A state's shares are as the DFT code divides it among the atoms, and another division would give other shares.", "zero_of_the_shifts": "The blank only adds HfO₂ to HfO₂, which should shift nothing, yet its vacuum step lies 0.26 ± 0.05 V from that of the stack with no layer, for an unknown cause. So the zero of these shifts is unsure by about that much, and those from the blank were mostly more negative than the measured ones.", "threshold_shift_of_all_cells_V": {"mean": -0.442, "standard_error": 0.082, "cells": 124, "mean_from_the_stack_with_no_layer": -0.177}, "r2SCAN": {"vacuum_step_hafnia_less_silica_eV": -1.482, "slab_gap_eV": 3.489, "highest_filled_state_shares": {"Si": 0.02, "O": 0.94, "Hf": 0.0, "Ge": 0.0, "Ac": 0.03}, "lowest_empty_state_shares": {"Si": 0.0, "O": 0.47, "Hf": 0.4, "Ge": 0.13, "Ac": 0.0}, "threshold_shift_V": 0.234, "largest_force_left_eV_per_angstrom": 0.067, "dopants": {"Ac": {"effective_coordination_number": 5.18, "oxygen_bond_angstrom": 2.504, "share_of_its_oxygens_on_Si": 0.59, "share_of_its_oxygens_on_Hf": 0.55}, "Ge": {"effective_coordination_number": 4.34, "oxygen_bond_angstrom": 1.782, "share_of_its_oxygens_on_Si": 0.33, "share_of_its_oxygens_on_Hf": 0.67}}, "Si_O_Si_bridges": 38, "oxygens_on_one_Si": 21, "O_O_bonds": 0}, "structure_from_the_learned_potentials": {"cell_angstrom": [10.5, 10.5, 30.0], "elements": "Si O O O O O O Si O Si O O Si O Si Si O O O O O O O Si O Si Si Si O Si O O Si O Si O O O Si Si O O O O O O Si Si O O O O O O Si Si O O O O O Si Si O O O O Si O Si O Si Hf O O Hf O O Hf Hf Hf O O Hf O O Hf O O O O O O Hf Hf O O Hf O O O O O O O O Hf O O Hf O O Hf Hf O O Hf O O O O O O Hf O Hf O O O Hf O O O Hf Hf Hf Hf O O O O O Hf Hf Ge O O Ac O O O O O O Ac O Ge O O Ac Ac Ge Ge O O O", "tags": "1110101010101110100110010101011000111110100101100001110011010011010000012111122211122211212122121112111211122212212212112221211112122121212122221111111111111111111111", "positions_angstrom": [[7.226, 5.688, 13.968], [1.004, 0.227, 11.355], [8.325, 1.537, 16.542], [4.388, 4.452, 6.354], [1.954, 9.324, 14.336], [7.135, 4.186, 6.287], [3.506, 2.923, 14.197], [8.097, 5.47, 6.663], [7.358, 2.467, 12.426], [2.338, 1.19, 6.098], [6.348, 1.477, 10.079], [5.652, 2.505, 7.732], [5.524, 7.444, 9.943], [6.875, 6.503, 10.225], [8.36, 4.02, 19.782], [0.326, 8.301, 8.724], [4.98, 8.76, 13.409], [5.387, 7.601, 8.332], [7.51, 8.94, 7.265], [3.558, 9.726, 11.342], [1.84, 7.66, 12.029], [2.685, 3.723, 8.066], [7.8, 0.941, 7.856], [1.231, 4.342, 10.85], [9.202, 10.196, 5.71], [6.108, 1.909, 11.628], [0.176, 9.542, 6.041], [2.418, 7.222, 10.548], [9.549, 5.746, 5.962], [3.488, 2.991, 12.563], [0.114, 7.529, 13.904], [5.148, 8.707, 6.07], [6.307, 1.23, 8.503], [0.181, 9.492, 7.655], [10.394, 0.782, 12.493], [8.937, 5.576, 19.256], [9.679, 8.218, 9.811], [1.815, 8.332, 9.517], [7.338, 5.146, 9.388], [5.132, 10.328, 6.326], [6.591, 9.581, 15.841], [1.743, 5.409, 6.126], [5.978, 4.854, 8.568], [1.754, 5.758, 10.241], [0.517, 6.892, 7.933], [2.371, 3.996, 12.007], [1.697, 7.787, 13.679], [0.481, 6.482, 6.359], [0.49, 7.967, 5.574], [2.345, 2.781, 5.641], [3.814, 0.568, 5.781], [5.925, 8.74, 10.878], [9.84, 2.19, 11.912], [10.254, 4.69, 11.444], [2.765, 4.144, 6.496], [6.256, 7.944, 7.001], [7.851, 4.068, 10.436], [3.091, 1.382, 9.856], [8.501, 5.274, 8.238], [4.876, 2.995, 11.754], [6.557, 0.323, 5.663], [7.849, 10.387, 6.594], [2.569, 0.484, 11.098], [2.948, 1.428, 12.398], [1.267, 0.123, 5.469], [1.18, 3.058, 9.839], [5.297, 0.058, 7.952], [2.272, 2.344, 8.812], [1.971, 1.234, 7.682], [5.749, 4.013, 7.178], [7.004, 6.656, 6.383], [5.057, 9.55, 11.982], [9.988, 2.213, 24.096], [1.764, 3.816, 20.803], [3.083, 2.171, 18.544], [5.65, 5.802, 20.256], [2.367, 9.631, 18.52], [3.59, 3.962, 24.522], [2.147, 7.46, 23.001], [4.738, 5.71, 24.089], [2.63, 0.935, 14.468], [7.854, 9.885, 18.419], [4.955, 7.698, 16.246], [9.986, 5.712, 24.104], [5.988, 5.711, 22.504], [6.03, 0.46, 24.47], [2.507, 3.973, 18.938], [0.569, 2.847, 18.598], [8.838, 7.463, 24.531], [2.577, 0.322, 20.803], [8.841, 0.469, 24.531], [10.302, 0.192, 20.33], [8.839, 3.961, 24.526], [4.736, 9.208, 24.094], [8.668, 9.483, 20.176], [0.737, 9.205, 22.519], [7.19, 5.231, 15.565], [6.485, 8.409, 17.603], [8.636, 2.277, 19.785], [0.781, 3.964, 24.469], [7.058, 0.004, 20.863], [0.679, 1.259, 13.894], [9.698, 4.104, 20.878], [3.265, 9.209, 22.707], [7.365, 7.842, 20.747], [5.642, 0.51, 12.35], [0.135, 6.037, 20.487], [8.517, 2.213, 22.707], [0.781, 0.462, 24.469], [7.403, 7.462, 22.997], [5.54, 1.315, 18.44], [3.589, 7.46, 24.521], [9.988, 9.212, 24.106], [3.823, 0.537, 19.12], [8.516, 9.214, 22.72], [3.262, 5.711, 22.706], [0.141, 2.344, 20.451], [0.744, 2.211, 22.513], [6.354, 6.486, 18.418], [4.769, 7.481, 20.859], [0.736, 5.715, 22.517], [3.268, 2.209, 22.712], [6.03, 3.967, 24.469], [7.43, 1.546, 18.25], [3.59, 0.458, 24.525], [1.751, 9.462, 16.58], [9.97, 5.157, 16.589], [8.399, 4.846, 13.135], [1.941, 1.141, 16.237], [7.404, 0.463, 23.003], [1.836, 7.392, 20.91], [8.515, 5.713, 22.716], [6.029, 7.457, 24.465], [8.064, 5.631, 17.322], [7.401, 3.964, 22.997], [1.336, 9.21, 20.322], [4.736, 2.21, 24.102], [10.074, 8.009, 20.027], [5.99, 2.217, 22.519], [3.896, 10.253, 15.662], [0.78, 7.463, 24.479], [5.99, 9.206, 22.512], [2.152, 3.96, 22.996], [2.153, 0.459, 22.998], [8.715, 3.555, 11.909], [7.626, 3.769, 18.232], [7.086, 4.32, 20.765], [10.42, 2.416, 16.306], [10.46, 10.042, 16.623], [1.333, 7.512, 16.706], [1.195, 5.722, 18.851], [2.719, 6.74, 14.329], [7.755, 7.229, 13.779], [8.194, 7.602, 16.956], [4.26, 5.402, 15.302], [4.041, 7.022, 10.471], [5.85, 8.878, 20.736], [5.23, 9.311, 19.117], [5.706, 5.471, 13.507], [8.925, 9.133, 15.044], [9.352, 7.182, 11.844], [0.99, 5.869, 17.079], [5.066, 9.077, 15.128], [2.263, 4.661, 16.824], [9.393, 10.078, 12.834], [4.211, 4.81, 19.469]]}, "structure_after_r2SCAN": {"cell_angstrom": [10.5, 10.5, 30.0], "elements": "Si O O O O O O Si O Si O O Si O Si Si O O O O O O O Si O Si Si Si O Si O O Si O Si O O O Si Si O O O O O O Si Si O O O O O O Si Si O O O O O Si Si O O O O Si O Si O Si Hf O O Hf O O Hf Hf Hf O O Hf O O Hf O O O O O O Hf Hf O O Hf O O O O O O O O Hf O O Hf O O Hf Hf O O Hf O O O O O O Hf O Hf O O O Hf O O O Hf Hf Hf Hf O O O O O Hf Hf Ge O O Ac O O O O O O Ac O Ge O O Ac Ac Ge Ge O O O", "tags": "1110101010101110100110010101011000111110100101100001110011010011010000012111122211122211212122121112111211122212212212112221211112122121212122221111111111111111111111", "positions_angstrom": [[7.225, 5.65, 13.887], [1.059, 0.232, 11.256], [8.339, 1.401, 16.372], [4.388, 4.452, 6.354], [1.998, 9.253, 14.283], [7.135, 4.186, 6.287], [3.557, 2.864, 14.154], [8.097, 5.47, 6.663], [7.412, 2.416, 12.407], [2.338, 1.19, 6.098], [6.362, 1.443, 10.076], [5.652, 2.505, 7.732], [5.54, 7.418, 9.937], [6.879, 6.468, 10.227], [8.384, 3.891, 19.652], [0.326, 8.301, 8.724], [4.951, 8.699, 13.321], [5.387, 7.601, 8.332], [7.51, 8.94, 7.265], [3.606, 9.714, 11.242], [1.872, 7.634, 12.004], [2.685, 3.723, 8.066], [7.8, 0.941, 7.856], [1.249, 4.312, 10.832], [9.202, 10.196, 5.71], [6.148, 1.868, 11.628], [0.176, 9.542, 6.041], [2.433, 7.195, 10.526], [9.549, 5.746, 5.962], [3.527, 2.942, 12.525], [0.137, 7.489, 13.895], [5.148, 8.707, 6.07], [6.307, 1.23, 8.503], [0.181, 9.492, 7.655], [10.445, 0.742, 12.409], [8.956, 5.458, 19.15], [9.672, 8.235, 9.791], [1.83, 8.305, 9.495], [7.343, 5.12, 9.39], [5.132, 10.328, 6.326], [6.595, 9.498, 15.755], [1.743, 5.409, 6.126], [5.978, 4.854, 8.568], [1.773, 5.728, 10.226], [0.517, 6.892, 7.933], [2.394, 3.928, 11.965], [1.72, 7.712, 13.655], [0.481, 6.482, 6.359], [0.49, 7.967, 5.574], [2.345, 2.781, 5.641], [3.814, 0.568, 5.781], [5.958, 8.735, 10.822], [9.877, 2.159, 11.871], [10.278, 4.649, 11.426], [2.765, 4.144, 6.496], [6.256, 7.944, 7.001], [7.873, 4.014, 10.398], [3.152, 1.422, 9.83], [8.501, 5.274, 8.238], [4.924, 2.957, 11.736], [6.557, 0.323, 5.663], [7.849, 10.387, 6.594], [2.625, 0.475, 11.035], [3.011, 1.374, 12.355], [1.267, 0.123, 5.469], [1.165, 3.034, 9.813], [5.297, 0.058, 7.952], [2.272, 2.344, 8.812], [1.971, 1.234, 7.682], [5.749, 4.013, 7.178], [7.004, 6.656, 6.383], [5.082, 9.526, 11.925], [10.017, 2.099, 23.981], [1.785, 3.729, 20.709], [3.193, 2.101, 18.53], [5.699, 5.694, 20.136], [2.429, 9.538, 18.421], [3.619, 3.847, 24.408], [2.176, 7.346, 22.886], [4.767, 5.596, 23.974], [2.704, 0.849, 14.414], [7.898, 9.792, 18.31], [4.996, 7.584, 16.151], [10.015, 5.598, 23.99], [6.017, 5.597, 22.389], [6.059, 0.346, 24.355], [2.531, 3.888, 18.842], [0.657, 2.735, 18.507], [8.867, 7.349, 24.416], [2.62, 0.191, 20.706], [8.87, 0.355, 24.416], [10.348, 0.084, 20.218], [8.868, 3.846, 24.411], [4.766, 9.093, 23.98], [8.714, 9.385, 20.044], [0.766, 9.091, 22.404], [7.166, 5.154, 15.48], [6.517, 8.309, 17.488], [8.684, 2.158, 19.632], [0.81, 3.849, 24.354], [7.104, -0.108, 20.765], [0.746, 1.177, 13.818], [9.714, 3.981, 20.767], [3.294, 9.095, 22.592], [7.413, 7.728, 20.641], [5.684, 0.466, 12.348], [0.144, 5.92, 20.378], [8.546, 2.099, 22.592], [0.81, 0.348, 24.354], [7.432, 7.348, 22.882], [5.57, 1.142, 18.184], [3.619, 7.346, 24.406], [10.018, 9.097, 23.991], [3.873, 0.42, 19.002], [8.545, 9.1, 22.605], [3.291, 5.596, 22.591], [0.171, 2.233, 20.331], [0.773, 2.097, 22.398], [6.389, 6.387, 18.317], [4.817, 7.363, 20.761], [0.765, 5.601, 22.402], [3.298, 2.095, 22.597], [6.06, 3.853, 24.354], [7.454, 1.442, 18.065], [3.619, 0.344, 24.41], [1.779, 9.378, 16.488], [10.006, 5.076, 16.484], [8.419, 4.811, 13.09], [2.015, 1.076, 16.168], [7.433, 0.349, 22.888], [1.861, 7.286, 20.799], [8.544, 5.599, 22.601], [6.059, 7.343, 24.35], [8.1, 5.551, 17.202], [7.43, 3.849, 22.882], [1.377, 9.097, 20.19], [4.766, 2.096, 23.987], [10.101, 7.9, 19.922], [6.02, 2.103, 22.404], [3.935, 10.143, 15.604], [0.809, 7.348, 24.364], [6.02, 9.092, 22.397], [2.181, 3.846, 22.882], [2.182, 0.345, 22.883], [8.751, 3.525, 11.874], [7.645, 3.66, 18.1], [7.114, 4.184, 20.65], [10.47, 2.331, 16.178], [10.516, 10.009, 16.587], [1.33, 7.445, 16.683], [1.193, 5.614, 18.754], [2.713, 6.651, 14.316], [7.75, 7.19, 13.744], [8.226, 7.513, 16.856], [4.313, 5.242, 15.226], [4.058, 6.993, 10.46], [5.899, 8.754, 20.627], [5.286, 9.2, 19.022], [5.727, 5.416, 13.386], [8.942, 9.15, 14.96], [9.38, 7.14, 11.821], [1.026, 5.787, 16.975], [5.084, 8.959, 15.042], [2.284, 4.559, 16.75], [9.454, 10.026, 12.716], [4.239, 4.722, 19.387]]}, "run_times": ["melt and quench of 2 cells with the learned potential PET-MAD, 64 runs (166 atoms): 2,563 to 6,130 s each on 4 vCPUs (AMD EPYC, Intel Xeon).", "r²SCAN relaxation, 128 runs (166 atoms): 280 to 3,673 s each on 16 vCPUs (AMD EPYC, Intel Xeon).", "HSE06 single point, 4 runs (166 atoms): 729 to 1,142 s each on 16 vCPUs (AMD EPYC)."]}